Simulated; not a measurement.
{"formula": "Y4Rh3Bi8", "space_group": "P-4m2", "property": "Bader charges", "method": {"name": "r²SCAN+rVV10, with Bader's analysis of the density", "program": "our DFT code", "known_error": "In our tests on over 100 crystals, our DFT code's and VASP's mean charges of an element differed by 0.01 e in the median, and by about 0.3 e at most, in perchlorates, where our DFT code's match a calculation with all the electrons."}, "notes": ["Sites are numbered by element in the order of the structure's list, and are given only where an element's atoms differ by 0.05 e or more.", "A Bader charge is not an oxidation state: in a salt it's usually smaller, and in an alloy it also counts how the atoms share the space.", "Our own script averages the atoms' charges, and gives any maximum of the density on a bond between two like atoms of a non-metal or metalloid to those atoms.", "Electrons between the atoms, as in an electride, count as an atom's unless the density has a maximum there.", "The values leave out spin–orbit coupling.", "The remaining notes are on the crystal's structure and ground state.", "The magnetic orders were compared without spin–orbit coupling, which is strong on Rh, and can change which is lowest."], "caution": "The crystal's structure or ground state is in some doubt; see the notes after the results.", "values": {"mean_charges_e": {"Y": 1.67, "Rh": -0.93, "Bi": -0.49}, "charges_of_unlike_sites_e": {"Rh1": -0.85, "Rh2": -0.85, "Rh3": -1.08, "Bi1": -0.57, "Bi2": -0.57, "Bi3": -0.58, "Bi4": -0.23}, "mean_basin_volumes_Å3": {"Y": 16.8, "Rh": 21.3, "Bi": 32.0}}, "structure": {"cell": {"a": 4.546, "c": 18.744}, "sites": [["Y", "2g", 0, 0.5, 0.1147], ["Y", "2g", 0, 0.5, 0.6115], ["Rh", "1a", 0, 0, 0], ["Rh", "1b", 0.5, 0.5, 0], ["Rh", "1c", 0.5, 0.5, 0.5], ["Bi", "2e", 0, 0, 0.2521], ["Bi", "2f", 0.5, 0.5, 0.2518], ["Bi", "2g", 0, 0.5, 0.4264], ["Bi", "2g", 0, 0.5, 0.9171]], "relaxed_in": "r²SCAN+rVV10", "starting_structure": "a calculated one from the Alexandria database"}, "ground_state": {"method": "r²SCAN+rVV10", "program": "our DFT code", "energy_above_hull_meV_per_atom": 76, "magnetic_order": "ferromagnetic", "kind_of_order_is_decided_in_this_method": false}, "notes_on_the_results": {"notes": ["The remaining notes are on the crystal's structure and ground state.", "The magnetic order is undecided, since the lowest states are too close to rank with confidence. DFT often gives a metal weak moments that the real one lacks, so this one's may not be real."]}, "run_times": {"this_property": ["Our DFT code, r²SCAN+rVV10 single point with Bader charges (15 atoms, 256 k-points, spin-polarised): 1.8 min on 16 vCPUs (Intel Xeon)."]}}